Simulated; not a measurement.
{"material": "amorphous Sn₄₁In₃₉Zn₂₀ oxide", "family": "amorphous oxide semiconductors", "design": {"base": "Sn", "second": "Zn", "second_percent": 20, "third": "In", "third_percent": 39, "fourth": null, "fourth_percent": 0}, "nominal_atomic_percent": {"In": 14.97, "O": 61.61, "Sn": 15.74, "Zn": 7.68}, "method": "One cell of this glass, which learned potentials quenched from the melt and DFT then relaxed. One cell's values scatter about the glass's. Springs kept the hot anions from pairing. So fast a quench leaves more disorder than a real glass has, and the composition may really crystallise or unmix. VASP then calculated the cells in r²SCAN+rVV10 at one k-point, without spin. A cell counts as relaxed if no force is over 0.15 eV/Å. A learned potential proposes how the ions follow a strain or a field, and directions in which it slides are pinned. That can leave one cell's modulus a fifth too high. The moduli are Voigt's averages, an upper bound. Neighbours are counted within 1.32 times the cation's usual distance to its three nearest anions, and their means are over the cations. The mean bond length averages each kind of bond's median. The formation energy is from the elements' crystals and molecules, whose runs had their own cutoff and k-meshes, with no correction. The electrons' responses are plain r²SCAN's. The spectrum is of independent electrons on a finer mesh, with the empty bands raised by HSE06's shift. Tauc's line is fitted where α is 30,000 to 200,000 per cm, and no gap is given where it ends well below the cells' lowest transitions. The index is at 633 nm, from ε∞ in a finite field, with that spectrum's dispersion.", "check_against_measurements": {"summary": "Against measurements on dense films and bulk glasses of oxides and oxynitrides, this method's mean error, and its root-mean-square error in a change, were: density 1% low and 5% (45 cases); Young's modulus 18% low and 21% (29 cases); index 1% high and 3% (34 cases); dielectric constant κ 3% low and 37% (76 cases); Tauc gap 13% low and 23% (31 cases, and 1 with no value). Over amorphous materials of all sorts, they were 1% high and 2% for 50 bond lengths, and 1% high and 13% for 53 coordination numbers. No formation energy or thermal conductivity was compared.", "properties": {"density": {"bar": "met", "least_change_taken_as_resolved": "12%"}, "Young's modulus": {"bar": "missed, with an error in a change of 21% (23% among films), against a bar of 11% and 64% for predicting no change", "least_change_taken_as_resolved": "26%"}, "refractive index": {"bar": "missed, with an error in a change of 4.1% among films, against a bar of 3.5% and 19% for predicting no change", "least_change_taken_as_resolved": "7%"}, "dielectric constant κ": {"bar": "missed, with an error in a change of 37% (45% among films), against a bar of 15% and 90% for predicting no change", "least_change_taken_as_resolved": "57%"}, "mean bond length": {"bar": "missed, with an error in a change of 2.7% among films, against a bar of 2% and 22% for predicting no change", "least_change_taken_as_resolved": "4%"}, "mean coordination number": {"bar": "missed, with an error in a change of 13% (15% among films), against a bar of 10% and 69% for predicting no change", "least_change_taken_as_resolved": "17%"}}}, "atoms_in_the_cell": {"In": 16, "O": 64, "Sn": 16, "Zn": 8}, "density_g_per_cm3": 6.626, "youngs_modulus_gpa": 109.051, "mean_coordination": 5.5, "mean_bond_length_angstrom": 2.096, "formation_energy_ev_per_atom": -1.754, "bulk_modulus_gpa": 105.764, "shear_modulus_gpa": 41.053, "failures": [], "structure_from_the_learned_potential": {"cubic_cell_side_angstrom": 10.976, "positions_angstrom": {"In": [[4.676, 10.263, 7.935], [2.329, 3.963, 3.019], [8.081, 6.214, 0.942], [8.071, 0.256, 2.155], [6.614, 0.095, 5.124], [10.665, 2.769, 8.661], [10.643, 6.344, 9.629], [2.847, 7.807, 3.709], [5.447, 5.772, 3.535], [10.414, 3.369, 1.676], [7.238, 2.134, 7.493], [2.376, 6.138, 0.861], [8.023, 9.27, 10.102], [8.245, 8.012, 4.112], [4.869, 1.215, 2.462], [5.656, 0.383, 10.531]], "O": [[6.73, 4.758, 10.751], [6.973, 7.162, 2.58], [4.383, 6.052, 0.155], [4.828, 5.922, 5.562], [9.692, 9.049, 5.764], [10.969, 0.835, 6.131], [5.941, 1.916, 5.943], [10.346, 0.701, 8.851], [3.086, 10.93, 1.868], [0.929, 10.01, 0.013], [3.595, 3.374, 6.714], [8.551, 2.198, 1.356], [9.887, 5.801, 5.299], [1.846, 9.724, 4.377], [7.665, 0.341, 9.995], [0.375, 3.801, 7.087], [4.308, 3.964, 9.308], [0.261, 7.063, 7.717], [7.082, 4.6, 4.447], [2.566, 6.031, 7.203], [4.518, 8.558, 0.862], [1.086, 9.793, 7.674], [5.064, 2.086, 0.568], [0.739, 5.107, 2.059], [6.08, 10.649, 1.517], [8.864, 3.184, 6.295], [3.373, 5.921, 2.891], [5.426, 1.295, 8.576], [9.961, 7.532, 0.195], [8.874, 5.861, 7.865], [4.576, 0.288, 4.344], [3.454, 8.865, 6.762], [8.957, 9.838, 0.94], [7.437, 7.112, 5.832], [1.028, 4.148, 4.704], [5.986, 4.285, 2.127], [7.136, 7.412, 10.475], [1.852, 2.113, 9.146], [2.911, 8.038, 9.76], [4.058, 2.951, 3.557], [6.892, 1.582, 3.372], [2.051, 1.379, 4.758], [9.272, 5.083, 10.452], [1.173, 2.276, 2.288], [1.802, 8.13, 1.706], [10.824, 2.674, 10.735], [5.152, 6.941, 8.115], [3.372, 0.73, 6.999], [6.67, 4.359, 7.493], [5.782, 9.424, 9.489], [10.043, 7.799, 3.034], [4.873, 8.136, 4.055], [6.046, 9.543, 6.518], [1.236, 7.107, 4.839], [9.64, 2.665, 3.657], [8.509, 2.863, 9.005], [8.115, 0.439, 6.654], [8.956, 4.884, 2.316], [9.184, 8.999, 8.443], [2.993, 3.948, 0.952], [3.425, 10.82, 9.807], [1.405, 5.405, 10.129], [7.504, 9.859, 3.692], [10.835, 10.431, 2.788]], "Sn": [[2.86, 9.532, 0.35], [1.856, 10.782, 6.088], [2.151, 7.865, 7.924], [1.539, 0.473, 2.983], [5.123, 7.561, 10.074], [9.752, 10.525, 7.273], [0.87, 5.6, 6.18], [10.719, 8.955, 1.362], [4.927, 4.086, 0.315], [3.684, 2.327, 8.424], [8.084, 5.061, 6.074], [7.677, 3.379, 2.965], [5.35, 7.728, 6.157], [4.065, 2.024, 5.307], [7.784, 4.758, 9.149], [10.618, 2.759, 5.378]], "Zn": [[10.516, 5.871, 3.375], [5.786, 8.87, 2.38], [1.689, 3.484, 10.615], [1.215, 0.199, 9.444], [4.44, 5.113, 7.408], [9.195, 7.631, 7.075], [8.984, 1.587, 10.503], [0.104, 8.738, 4.487]]}}, "structure_relaxed_by_dft": {"cubic_cell_side_angstrom": 10.981, "positions_angstrom": {"In": [[4.667, 10.264, 7.938], [2.336, 3.975, 3.031], [8.095, 6.229, 0.942], [8.106, 0.253, 2.183], [6.61, 0.101, 5.129], [10.674, 2.79, 8.69], [10.662, 6.341, 9.648], [2.85, 7.817, 3.708], [5.451, 5.783, 3.532], [10.415, 3.378, 1.679], [7.243, 2.127, 7.504], [2.375, 6.139, 0.867], [8.018, 9.283, 10.094], [8.254, 8.019, 4.123], [4.872, 1.212, 2.464], [5.678, 0.391, 10.535]], "O": [[6.741, 4.758, 10.762], [6.988, 7.172, 2.581], [4.382, 6.054, 0.149], [4.832, 5.923, 5.564], [9.694, 9.042, 5.767], [10.97, 0.82, 6.095], [5.939, 1.927, 5.953], [10.361, 0.716, 8.82], [3.071, 10.955, 1.847], [0.918, 10.002, 0.001], [3.583, 3.373, 6.727], [8.542, 2.198, 1.362], [9.898, 5.802, 5.296], [1.827, 9.729, 4.36], [7.674, 0.351, 9.948], [0.354, 3.801, 7.095], [4.339, 3.954, 9.315], [0.257, 7.053, 7.728], [7.089, 4.613, 4.441], [2.572, 6.018, 7.221], [4.515, 8.565, 0.859], [1.082, 9.785, 7.645], [5.074, 2.088, 0.57], [0.737, 5.114, 2.07], [6.105, 10.661, 1.514], [8.853, 3.185, 6.278], [3.373, 5.932, 2.897], [5.423, 1.292, 8.58], [9.973, 7.522, 0.211], [8.883, 5.854, 7.861], [4.572, 0.287, 4.348], [3.457, 8.853, 6.75], [8.941, 9.83, 0.936], [7.434, 7.116, 5.837], [1.044, 4.135, 4.721], [5.988, 4.287, 2.13], [7.144, 7.41, 10.466], [1.852, 2.123, 9.154], [2.901, 8.039, 9.757], [4.067, 2.959, 3.568], [6.893, 1.582, 3.382], [2.058, 1.382, 4.748], [9.278, 5.086, 10.455], [1.173, 2.294, 2.288], [1.797, 8.143, 1.71], [10.82, 2.659, 10.754], [5.164, 6.948, 8.12], [3.359, 0.724, 7.0], [6.667, 4.367, 7.496], [5.778, 9.431, 9.498], [10.06, 7.813, 3.048], [4.881, 8.144, 4.052], [6.042, 9.556, 6.519], [1.276, 7.118, 4.89], [9.642, 2.67, 3.656], [8.513, 2.877, 9.004], [8.118, 0.439, 6.648], [8.956, 4.887, 2.316], [9.195, 9.006, 8.448], [3.011, 3.949, 0.97], [3.404, 10.822, 9.801], [1.402, 5.375, 10.152], [7.514, 9.866, 3.704], [10.806, 10.48, 2.756]], "Sn": [[2.854, 9.538, 0.345], [1.853, 10.789, 6.071], [2.146, 7.862, 7.914], [1.523, 0.486, 2.972], [5.127, 7.563, 10.079], [9.758, 10.526, 7.264], [0.88, 5.588, 6.189], [10.716, 8.966, 1.364], [4.937, 4.091, 0.318], [3.683, 2.327, 8.433], [8.083, 5.068, 6.076], [7.673, 3.38, 2.966], [5.352, 7.732, 6.16], [4.065, 2.029, 5.315], [7.785, 4.768, 9.152], [10.616, 2.757, 5.381]], "Zn": [[10.501, 5.872, 3.369], [5.805, 8.884, 2.378], [1.707, 3.439, 10.661], [1.215, 0.196, 9.441], [4.463, 5.107, 7.417], [9.21, 7.625, 7.091], [8.968, 1.599, 10.514], [0.117, 8.702, 4.522]]}}, "run_times": ["melt and quench on the learned potential PET-MAD-S 1.6 (with VASP's single points, to correct its pressure), 6 runs (99 to 104 atoms): 3,469 to 6,230 s each on 16 vCPUs (AMD EPYC).", "r²SCAN+rVV10 relaxation in VASP, 6 runs (99 to 104 atoms): 988 to 4,637 s each on 16 vCPUs (AMD EPYC, Intel Xeon).", "r²SCAN response to a field in VASP, 4 runs (99 to 104 atoms): 1,626 to 3,240 s each on 16 vCPUs (AMD EPYC, Intel Xeon).", "r²SCAN+rVV10 force constants in VASP, 4 runs (99 to 104 atoms): 1,324 to 3,518 s each on 16 vCPUs (AMD EPYC).", "r²SCAN+rVV10 elastic constants in VASP, 6 runs (99 to 104 atoms): 1,933 to 3,822 s each on 16 vCPUs (AMD EPYC, Intel Xeon).", "HSE06 levels in VASP, 4 runs (99 to 104 atoms): 220 to 286 s each on 16 vCPUs (AMD EPYC, Intel Xeon).", "r²SCAN optical spectrum in VASP, 4 runs (99 to 104 atoms): 1,017 to 2,015 s each on 16 vCPUs (AMD EPYC, Intel Xeon)."]}